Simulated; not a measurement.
{"formula": "Ca2MgP2", "space_group": "Cmc2_1", "property": "band gap under pressure", "method": {"name": "r²SCAN, from cells of slightly less and more volume with the shape and atoms relaxed, at 0 K", "program": "dft", "known_error": "In our tests of r²SCAN on nine mostly stiff crystals without moments, the gap's dE/d ln V was on average 1.0 eV from the measured one and its dE/dP 7 meV per GPa, though a soft crystal's error per GPa can be many times that."}, "notes": ["The remaining notes are on the crystal's structure and ground state.", "The gap in r²SCAN is typically 20 to 30% too narrow, by our tests."], "caution": "Some of these results are doubtful; see the notes after them.", "values": {"gap_slope_with_pressure_meV_per_GPa": -42.6, "gap_slope_with_log_volume_eV": 2.2, "least_direct_gap_slope_with_log_volume_eV": null, "hydrostatic_bulk_modulus_GPa": 51.7}, "structure": {"cell": {"a": 4.175, "b": 15.83, "c": 7.132}, "sites": [["Ca", "4a", 0, 0.0371, 0], ["Ca", "4a", 0, 0.2021, 0.3394], ["Mg", "4a", 0, 0.4029, 0.1541], ["P", "4a", 0, 0.1757, 0.7454], ["P", "4a", 0, 0.44, 0.7952]], "relaxed_in": "r²SCAN", "starting_structure": "a calculated one, made by putting other elements into a structure from the Materials Project or the Crystallography Open Database and relaxing it with the learned potential PET-OMat"}, "ground_state": {"method": "r²SCAN", "program": "dft", "energy_above_hull_meV_per_atom": 0, "band_gap_eV": 1.76, "magnetic_order": "none"}, "notes_on_the_results": {"notes": ["With 2% less and more volume (steps of 0.02 in ln V), and the shape and atoms relaxed, the pressure changes by +1.07 and −1.00 GPa, which is a bulk modulus of 51.7 GPa. Each 1% of volume changes a by 0.22%, b by 0.29% and c by 0.50%.", "The r²SCAN gap changes by −46 meV when squeezed and by +42 meV when stretched, so dE/d ln V is 2.20 eV and dE/dP is −42.6 meV per GPa.", "The least direct gap changes by −41 meV when squeezed and by +29 meV when stretched. Those make no single slope. The squeezed side alone gives a dE/d ln V of 2.03 eV and the stretched side 1.43, and neither counts as a result."]}, "run_times": {"this_property": ["r²SCAN relaxation in a fixed cell, 8 runs (10 atoms, 162 k-points): from 11 s (2 steps) to 20 s (3 steps) on 16 vCPUs (AMD EPYC), summing to 2.0 min.", "r²SCAN single point with band energies, 3 runs (10 atoms, 48 k-points, bands at 29 k-points): 13 to 17 s each on 4 vCPUs (AMD EPYC), summing to 47 s.", "Together these used 35 vCPU-minutes."]}}